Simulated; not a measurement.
{"formula": "Ti2CoNi5", "space_group": "Pbam", "property": "relaxed structure and formation energy", "method": {"name": "r²SCAN", "program": "dft", "known_error": "On magnetic metals in our tests, it missed measured formation enthalpies by 0.08 eV per atom and volumes by 2% on average. Its competing phases and elements may have used any of our builds. Put on one zero, their energies agreed within 0.13 meV per atom in nine of ten, but about one magnetic run in fifty ended in another state."}, "notes": ["A learned potential took the relaxation's first steps, and DFT finished it. No distortion of lower symmetry was looked for, except any that an order of spins or orbitals brings, so the crystal may be unstable against one.", "The hull is built from a list of measured and predicted phases of these elements, in the same method. Most of those were relaxed by a learned potential and then loosely by DFT, which in a few left the potential's cell as it was.", "In our tests the cohesive energies of 22 transition metals missed by 0.4 eV per atom on average, and a compound carries its elements' errors in proportion.", "The states at the Fermi level are averaged over about 0.1 eV.", "A label such as Ni1 counts that element's sites, in the structure's order.", "The formation energy is relative to ω-Ti (lower in r²SCAN than its usual form), ferromagnetic fcc Co (lower in r²SCAN than its usual form) and ferromagnetic fcc Ni.", "Our list of phases has no other structure of this formula, so none was compared.", "r²SCAN puts the magnetic metals Cr, Fe and Co too low in energy beside many of their compounds, so one that has been made can seem unstable, most of all where that element is among its competing phases. In our tests, the formation energies of CoSb, Co₂P, Zr₂Co, HfCo₂, FeGe, FeSi and Cr₃Si lay about 0.1 to 0.2 eV per atom above measured ones, but those of Pt's alloys with Cr or Fe (CrPt₃, FePt, FePt₃ and Fe₃Pt) lay about as far below.", "r²SCAN can give a metal moments that are too large, or that the real one lacks, and can choose the wrong order."], "values": {"formation_energy_eV_per_atom": -0.397, "energy_above_hull_meV_per_atom": 25, "cohesive_energy_eV_per_atom": 5.07, "band_gap_eV": 0.0, "states_at_fermi_level_per_eV_per_atom": 0.43, "unenhanced_sommerfeld_coefficient_mJ_per_K2_per_mol_of_atoms": 1.01, "density_g_per_cm3": 8.18, "volume_Å3_per_atom": 11.36, "magnetic_order": "ferromagnetic", "kind_of_order_is_decided_in_this_method": true, "net_moment_μB_per_formula_unit": 0.68, "dimensions_of_bonding": 3, "is_polar": false, "nearest_neighbours_Å": {"Ti–Co": 2.49, "Ni–Ni": 2.51}, "neighbours": {"Ti": "2 Co at 2.49 Å and 10 Ni (2 at 2.51, 6 at 2.53 and 2 at 2.55 Å) [cuboctahedron]", "Co": "4 Ti at 2.49 Å and 8 Ni (4 at 2.53 and 4 at 2.54 Å) [cuboctahedron]", "Ni1": "6 Ni (4 at 2.51 and 2 at 2.53 Å), 4 Ti at 2.53 Å and 2 Co at 2.53 Å [cuboctahedron]", "Ni2": "6 Ni (4 at 2.51 and 2 at 2.52 Å), 4 Ti (2 at 2.51 and 2 at 2.55 Å) and 2 Co at 2.54 Å [cuboctahedron]", "Ni3": "7 Ni (2 at 2.51, 2 at 2.52 and 3 at 2.53 Å), 4 Ti at 2.53 Å and 1 Co at 2.53 Å [cuboctahedron]"}, "shortest_distances_of_other_pairs_Å": {"Ti–Ti": 3.48, "Co–Co": 3.55}, "lowest_mixture_of_other_formulas": [{"formula": "TiNi3", "space_group": "P6_3/mmc", "share_of_atoms": 0.833, "formation_energy_eV_per_atom": -0.465, "structure_is_from": "the Materials Project"}, {"formula": "TiCo", "space_group": "Pm-3m", "share_of_atoms": 0.083, "formation_energy_eV_per_atom": -0.408, "structure_is_from": "the Materials Project"}, {"formula": "Co", "share_of_atoms": 0.083}], "energy_above_that_mixture_meV_per_atom": 25}, "structure": {"cell": {"a": 5.061, "b": 10.125, "c": 3.549}, "sites": [["Ti", "4g", 0.2416, 0.1225, 0], ["Co", "2b", 0, 0, 0.5], ["Ni", "2d", 0, 0.5, 0.5], ["Ni", "4g", 0.245, 0.3742, 0], ["Ni", "4h", 0.0077, 0.7497, 0.5]], "relaxed_in": "r²SCAN", "before_relaxation": {"source": "a calculated one from the Alexandria database", "space_group": "Pbam", "cell": {"a": 5.113, "b": 10.224, "c": 3.58}, "sites": [["Ti", "4g", 0.239, 0.1216, 0], ["Co", "2b", 0, 0, 0.5], ["Ni", "2d", 0, 0.5, 0.5], ["Ni", "4g", 0.244, 0.374, 0], ["Ni", "4h", 0.0093, 0.7496, 0.5]]}}, "notes_on_the_results": {"notes": ["The relaxed crystal is itself among the listed phases, one from Alexandria."]}, "run_times": {"relaxation_and_ground_state": ["The learned potential PET-OMat, first guess at the structure, which DFT may not use (16 atoms): 9 s on 4 vCPUs (AMD EPYC).", "r²SCAN single point, 2 runs (16 atoms): 12 s (240 k-points, light settings) and 16 s (60 k-points, spin-polarised) on 4 vCPUs (AMD EPYC).", "r²SCAN single point, 13 runs (spin-polarised): from 8 s (16 atoms, 240 k-points, light settings) to 2.9 min (32 atoms, 256 k-points) on 16 vCPUs, summing to 10 min.", "r²SCAN relaxation (16 atoms, 216 k-points, spin-polarised, 5 steps): 40 s on 16 vCPUs (Intel Xeon).", "r²SCAN single point, 2 runs (32 atoms, spin-polarised, light settings): 83 s (120 k-points) and 7.0 min (144 k-points) on 16 vCPUs (Intel Xeon).", "r²SCAN single point with band energies (16 atoms, 512 k-points, bands at 224 k-points, spin-polarised): 44 s on 16 vCPUs (AMD EPYC).", "Together these used 5.4 vCPU-hours."]}}